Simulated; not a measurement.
{"formula": "Al2O3", "space_group": "R-3c", "property": "relaxed structure and ground state", "method": {"name": "vdW-DF2", "program": "VASP 6.6.1", "in_general": "The crystal is relaxed with density functional theory in VASP, a plane-wave PAW code, using vdW-DF2, a nonlocal van der Waals functional, with spin. DFT starts from a learned potential's guess (PET-MAD or PET-OMat) where that lies near the starting structure, and from the starting structure too where the guess goes far. A few collinear magnetic orders are tried wherever a moment survives, and the relaxation keeps the starting symmetry unless such an order lowers it. All this is at 0 K, for perfectly ordered crystals, without zero-point energy, spin–orbit coupling or a Hubbard U. VASP gives the energies, forces and stresses, and our own optimiser moves the atoms and the cell, with the stress corrected for the finite cutoff."}, "structure": {"cell": {"a": 4.857, "c": 13.248}, "sites": [["Al", "12c", 0, 0, 0.147], ["O", "18e", 0.3064, 0, 0.25]], "relaxed_in": "vdW-DF2", "starting_structure": "a measured one from the Crystallography Open Database", "before_relaxation": {"space_group": "R-3c", "cell": {"a": 4.758, "c": 12.99}, "sites": [["Al", "12c", 0, 0, 0.1477], ["O", "18e", 0.3062, 0, 0.25]]}}, "values": {"volume_Å3_per_atom": 9.02, "density_g_per_cm3": 3.75, "formation_energy_eV_per_atom": -3.35, "band_gap_eV": 5.74, "least_direct_gap_eV": 5.74, "magnetic_order": "none"}, "measured": ["Measured at 298 K: a = 4.758 Å and c = 12.990 Å (Schreyer et al., Journal of Applied Crystallography, 2014; COD 2300448). The relaxed volume is 6.3% larger. In the measured cell, the relaxed fractional coordinates put every atom within 0.01 Å of its measured place."], "notes_on_the_results": {"notes": ["Relaxed Al₂O₃: space group R-3c, 10 atoms in the primitive cell, 9.02 Å³ per atom, 3.75 g/cm³", "Neighbours: Al has 6 O (3 at 1.89 and 3 at 2.02 Å) [AlO₆ octahedron, angles 79 to 102°]. O has 4 Al (2 at 1.89 and 2 at 2.02 Å). The shortest Al–Al distance is 2.73 Å.", "Formation energy: −3.350 eV per atom, from fcc Al (space group Fm-3m) and O₂ molecules.", "Magnetism: no moments survive from a start with parallel spins.", "Band gap (vdW-DF2): 5.74 eV, direct, at Γ."]}, "run_times": {"this_calculation": ["VASP, vdW-DF2 single point, 2 runs (10 atoms): 21 s (4×4×4 k-mesh, spin-polarised, light settings) and 27 s (6×6×6 k-mesh) on 16 vCPUs.", "The learned potential PET-OMat, finite-difference Hessian to precondition DFT's relaxation (10 atoms): 10 s on 4 vCPUs (AMD EPYC).", "VASP, vdW-DF2 relaxation (10 atoms, 4×4×4 k-mesh, 4 steps): 66 s on 16 vCPUs (Intel Xeon).", "VASP, vdW-DF2 single point with band energies (10 atoms, 100 k-points, bands at 112 k-points): 47 s on 16 vCPUs (AMD EPYC).", "Together these used 44 vCPU-minutes."]}}